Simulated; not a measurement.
{"stack_from_the_bottom_up": "W(110) | about 3 Cl atoms per nm² | W(110)", "subject": "The electrical resistance and the adhesion of a join that holds foreign atoms, such as an etch, a precursor or the air leaves, as at the floor of a via in a chip's wiring.", "series": ["Conductors on both sides of about 3 Cl atoms per nm² (what changes is the conductor)", "Cl between two crystals of W(110) (what changes is its amount)", "About 3 foreign atoms per nm² between two crystals of W(110) (what changes is their element)"], "method": {"structure": "Plane-wave PAW r²SCAN in our DFT code, at 0 K, with a smooth cutoff centred on 450 eV and no spin–orbit coupling. The slab has 80 atoms and 57 Å², with vacuum beyond it and a dipole correction. Its crystals share one plane lattice, at which each bulk was relaxed along the normal. Each lead's outer planes keep that bulk's spacing, and the upper ones move as one block. The rest was relaxed with 14 k-points in the plane and 0.2 eV of Gaussian smearing, without spin.", "search": "The learned potentials PET-MAD-XS and PET-MAD proposed forms, in 1,575 relaxations and short anneals. Those varied each crystal's translation and twin, the foreign atoms' places, and the number of each lead's atoms at its face (by whole formula units), which come from or go to its bulk. The first, independent searches ended 0.00, 0.01, 0.01 and 0.01 J/m² over PET-MAD's lowest, and others went on from their forms, so a lower one may well exist. r²SCAN relaxed 12 forms, and the lowest that kept both leads' crystals whole is given, whose start PET-MAD had put 0.03 J/m² over its own. The faces, their orientation and the repeat were chosen, and the foreign atoms were kept at the join and from forming a gas's molecules, so their loss wasn't tried.", "resistance": "Landauer transmission at zero bias between two semi-infinite perfect crystals, from plane-wave PAW DFT in our DFT code, in r²SCAN, PBEsol, LAK (the meta-GGA of Lebeda, Aschebrock and Kümmel) and PBEsol+SOC (with spin–orbit coupling), all on one structure. The junction's potential comes from a slab of 160 atoms, with about 15 Å or more of each crystal, k-points that span 38 Å or more, a Gaussian smearing of 0.1 eV and no search for lower electronic states. Each crystal's potential comes from a bulk run of its own. The plane waves fade out smoothly around 360 eV in r²SCAN, 390 eV in PBEsol, 570 eV in LAK and 390 eV in PBEsol+SOC. The conductance per area, G, is averaged over the electrons' energies at 300 K, with the atoms at rest, and is summed over 100 inequivalent k-points in r²SCAN, on a fixed mesh of 14×14. With G₁ and G₂ the perfect crystals' ballistic conductances, the specific resistance is 1/G − (1/G₁ + 1/G₂)/2, a formula that takes the arriving electrons' directions to be randomised. 1 fΩ m² is 10⁻¹⁵ Ω m².", "adhesion": "The work of separation is the least that was found for a cut at the join, with the foreign atoms free to take any place on either face, so a fast crack may need more. The leads' atoms only relax after each such move, though that can rebuild a face. None comes from or goes to the bulk on parting, so the faces keep any vacancies of the join. The potentials relaxed 693 partings, and r²SCAN their best 6. Those came from two independent searches, whose works agreed within 0.01 J/m². They tried other places for the foreign atoms only in cuts that ran among them or within about a plane of the nearest, though then from any depth, and only relaxed the other cuts. Each half keeps the stack's plane lattice, and was shaken and relaxed by r²SCAN, with no other search for reconstructions. The energies are single points with 30 k-points and 0.15 eV of smearing, extrapolated to none, each with a search for lower electronic states, which tries other magnetic orders in r²SCAN only. PBEsol and RPBE use r²SCAN's structures, scaled evenly to their own mean volume of the two leads."}, "checks_and_errors": {"resistance": "This method missed its lab check. On sharp joins of 27 pairs of elemental metals, the main method differed from the resistances measured in cold, mostly sputtered multilayers by a factor of 1.8 on average, with 16 too high, and several off by over threefold. A magnet counted by a quarter of the sum of its two spins' resistances. Without the 4 pairs that mix most in those samples the mean factor was 1.6. Where two pairs' measurements differ by over 75%, it ordered them rightly 83% of the time. Through a layer of h-BN it was many orders of magnitude under the one measurement, whose transferred sheet may not have been in clean contact. We found no usable measurement for a conducting liner, a residue or a compound's join. As a second code, SIESTA with TBtrans repeated 88 of our smaller junctions in PBEsol, on the same structures and by the same formula. Of those, 53 had a liner or residue, and 81 were drawn at random. It gave no result on 2 more. It hadn't finished 2 more. Our DFT code's whole resistance differed from SIESTA's by a median 1.9%, and by at most 17%.", "adhesion": "Works of adhesion missed our lab check, on 12 similar pairs, nearly all with Cu. Clean cells at 0 K differed from the measurements, most of which were made hot, by 99% of their size on average (10 too high).", "our_tests_of_these_stacks": "In 12 stacks, longer leads with refined k-points moved the resistance by under 4%, but by 9% through graphene. In eight, denser k-points moved the work by under 1%. The structure is far less sure. Nearly tied forms have differed twofold in resistance. In ten such joins a repeat of 1.6 to 2 times the area, with nearly the same amount, changed the resistance by a median 11% and by up to 33%. It changed the work by a median 11% and by up to 43%, except that the weakest join's doubled. Those changes include any misses of the searches. In 12 drawn at random, a search of twice the effort from another seed ended over 0.01 J/m² lower twice and higher twice, by up to 0.09 J/m² (about 4% of a typical work). ", "limits": "A join with foreign atoms is in the lowest form that was found with the conductors' faces free to rearrange, and not as a process would leave it. Leads of one conductor are aligned or twinned, so their clean join has no ordinary grain boundary and little or no resistance, whereas two conductors' has its own. The repeat is too small for wide islands. Semilocal functionals can make an oxide or a halide conduct too well."}, "layers_in_r²SCAN": {"lower W": {"crystal": "bcc", "surface_cells": 8, "principal_strains_in_the_plane_percent": [0.0, 0.0], "strain_along_the_normal_percent": 0.0}, "Cl": {"atoms": {"Cl": 2}, "atoms_per_nm2": 3.5, "range_of_their_heights_A": 0.0}, "upper W": {"crystal": "bcc", "surface_cells": 8, "principal_strains_in_the_plane_percent": [0.0, 0.0], "strain_along_the_normal_percent": 0.0, "least_angle_between_its_closest_rows_and_those_of_the_crystal_below_deg": 0}, "the_conductor's_atoms_at_the_join_beyond_two_perfect_faces": -2}, "resistance": {"by_method": {"r²SCAN": {"specific_resistance_fOhm_m2": 0.896, "conductance_per_fOhm_m2": 0.4661, "perfect_crystal's_ballistic_conductance_per_fOhm_m2": 0.8, "percent_of_channels_reflected": 41.8, "change_in_the_resistance_on_every_other_k_point_percent": 1.1}, "PBEsol": {"specific_resistance_fOhm_m2": 0.814, "conductance_per_fOhm_m2": 0.516, "perfect_crystal's_ballistic_conductance_per_fOhm_m2": 0.89, "percent_of_channels_reflected": 42.0, "change_in_the_resistance_on_every_other_k_point_percent": -0.9}, "LAK": {"specific_resistance_fOhm_m2": 0.987, "conductance_per_fOhm_m2": 0.4128, "perfect_crystal's_ballistic_conductance_per_fOhm_m2": 0.697, "percent_of_channels_reflected": 40.7, "change_in_the_resistance_on_every_other_k_point_percent": 1.4}, "PBEsol+SOC": {"specific_resistance_fOhm_m2": 0.999, "conductance_per_fOhm_m2": 0.4277, "perfect_crystal's_ballistic_conductance_per_fOhm_m2": 0.747, "percent_of_channels_reflected": 42.7, "change_in_the_resistance_on_every_other_k_point_percent": 0.3}}, "range_across_methods_as_percent_of_their_mean": 19.9, "what_it_adds_to_a_via_of_10_by_10_nm_in_r²SCAN_ohm": 8.96}, "adhesion": {"the weakest cut": {"work_of_separation_J_m2": {"r²SCAN": 3.77, "PBEsol": 4.17, "RPBE": 3.07}, "Cl_atoms_on_each_half": {"lower": 2, "upper": 0}, "outer_layers_of_each_relaxed_half_ending_at_its_face": {"lower": "8 W / 6 W / 2 Cl", "upper": "8 W / 8 W"}, "work_functions_of_the_parted_faces_in_r²SCAN_eV": {"lower half": 4.45, "upper half": 4.89}}}, "other_low_forms": [{"r²SCAN_energy_over_the_given_form_J_m2": 0.052, "r²SCAN_specific_resistance_fOhm_m2": 0.924}, {"r²SCAN_energy_over_the_given_form_J_m2": 0.07, "r²SCAN_specific_resistance_fOhm_m2": 0.894}], "with_copper_for_comparison": {"Cu(111) | about 3 Cl atoms per nm² | Cu(111)": {"specific_resistance_fOhm_m2": {"r²SCAN": 0.393, "PBEsol": 0.374, "LAK": 0.411}, "work_of_separation_J_m2": {"r²SCAN": 1.85, "PBEsol": 2.05, "RPBE": 1.1}}}, "bonds_and_charges_in_r²SCAN": {"Cl": {"its_atoms": {"Cl": {"atoms": 2, "mean_bader_charge_e": -0.77}}, "their_neighbours": {"Cl-Cl": {"shortest_A": 2.51}, "Cl-W": {"shortest_A": 2.29, "within_2.96_A": {"for_each_atom": 4.0, "mean_A": 2.4}}}, "the_leads'_atoms_that_it_touches_beyond_that_range": {"W": {"atoms": 8, "mean_bader_charge_e": 0.12}}}, "the leads' deeper relaxed planes": {"lower W": {"W": {"atoms": 16, "mean_bader_charge_e": 0.01}}, "upper W": {"W": {"atoms": 14, "mean_bader_charge_e": 0.03}}}, "net_bader_charge_e_per_nm2": {"Cl": -2.7}}, "notes": ["From the bottom up, the repeat's layers of atoms around the Cl are 8 W / 6 W + 2 Cl / 8 W, with 2.3 and 2.3 Å between their mean heights. The plane there that the fewest bonds between the leads' atoms cross has 74% as many as in the lower crystal, counting a bond as fading from 2.83 to 3.16 Å."], "structure": {"about": "The relaxed slab. Its first 16 atoms and its next 16 are perfect crystal, which the lower and the upper lead continue.", "cell_A": [[7.7624, 0.0, 0.0], [2.5875, 7.3185, 0.0], [0.0, 0.0, 34.0]], "atoms_A": [["W", 5.175, 3.659, 8.741], ["W", 5.175, 6.404, 8.741], ["W", 2.587, 1.83, 8.741], ["W", 2.587, 4.574, 8.741], ["W", 0.0, 0.0, 8.741], ["W", 7.762, 2.744, 8.741], ["W", 7.762, 5.489, 8.741], ["W", 5.175, 0.915, 8.741], ["W", 6.469, 4.574, 6.5], ["W", 3.881, 0.0, 6.5], ["W", 3.881, 2.744, 6.5], ["W", 3.881, 5.489, 6.5], ["W", 1.294, 0.915, 6.5], ["W", 1.294, 3.659, 6.5], ["W", 9.056, 6.404, 6.5], ["W", 6.469, 1.83, 6.5], ["W", 6.471, 1.83, 24.492], ["W", 6.471, 4.575, 24.492], ["W", 3.884, 0.001, 24.492], ["W", 3.884, 2.745, 24.492], ["W", 3.884, 5.49, 24.492], ["W", 1.296, 0.916, 24.492], ["W", 1.296, 3.66, 24.492], ["W", 9.059, 6.404, 24.492], ["W", 5.177, 0.916, 26.733], ["W", 5.177, 3.66, 26.733], ["W", 5.177, 6.404, 26.733], ["W", 2.59, 1.83, 26.733], ["W", 2.59, 4.575, 26.733], ["W", 0.002, 0.001, 26.733], ["W", 7.765, 2.745, 26.733], ["W", 7.765, 5.49, 26.733], ["W", 1.298, 3.653, 15.465], ["W", 1.297, 0.903, 15.474], ["W", 3.843, 2.741, 15.452], ["W", 6.466, 4.581, 15.465], ["W", 3.88, 0.012, 15.474], ["W", 2.571, 1.784, 17.735], ["W", 3.921, 5.493, 15.452], ["W", 2.577, 1.826, 13.228], ["W", 2.59, 4.574, 13.222], ["W", 0.005, 0.0, 13.23], ["W", 7.759, 2.749, 13.216], ["W", 7.767, 5.485, 13.216], ["W", 5.171, 0.915, 13.23], ["W", 5.173, 3.659, 13.222], ["W", 5.187, 6.408, 13.228], ["W", 3.882, 2.744, 10.986], ["W", 3.881, 5.489, 10.986], ["W", 1.295, 0.914, 10.989], ["W", 1.296, 3.659, 10.985], ["W", 9.059, 6.406, 10.986], ["W", 6.467, 1.827, 10.986], ["W", 6.467, 4.575, 10.985], ["W", 3.881, 0.001, 10.989], ["W", 6.472, 1.857, 15.43], ["W", 7.677, 5.419, 17.734], ["W", 5.194, 6.45, 17.735], ["W", 5.115, 3.698, 17.736], ["W", 2.651, 4.536, 17.736], ["W", 7.85, 2.815, 17.734], ["W", 1.299, 3.653, 20.011], ["W", 9.059, 6.374, 20.05], ["W", 6.47, 1.859, 20.05], ["W", 6.467, 4.581, 20.011], ["W", 3.882, 0.012, 20.001], ["W", 3.843, 2.743, 20.025], ["W", 3.924, 5.491, 20.026], ["W", 1.297, 0.903, 20.001], ["W", 7.762, 2.748, 22.255], ["W", 7.768, 5.486, 22.255], ["W", 5.175, 0.916, 22.243], ["W", 5.174, 3.659, 22.25], ["W", 5.189, 6.409, 22.245], ["W", 2.578, 1.825, 22.245], ["W", 2.593, 4.575, 22.25], ["W", 0.005, 0.0, 22.243], ["Cl", 5.781, 1.507, 17.735], ["Cl", 9.747, 6.727, 17.735], ["W", 9.055, 6.377, 15.43]]}, "run_times": ["r²SCAN relaxation of a bulk crystal, in our DFT code (1 atoms): 5 s on 8 vCPUs (AMD EPYC).", "r²SCAN relaxation of the bulk crystals on their common plane lattice, in our DFT code (1 atoms): 11 s on 16 vCPUs (AMD EPYC).", "search for the stack's forms with the learned potentials PET-MAD-XS and PET-MAD, 7 runs (80 to 81 atoms): 578 to 1,483 s each on 16 vCPUs (AMD EPYC, Intel Xeon).", "r²SCAN relaxation of the stack, in our DFT code, 12 runs (79 to 81 atoms): 16 to 23 s each on one H200.", "r²SCAN single point of a strained bulk crystal, in our DFT code (1 atoms): 15 s on 16 vCPUs (AMD EPYC).", "r²SCAN single point, in our DFT code, 4 runs (48 to 80 atoms): 21 to 33 s each on one H200.", "search for the weakest cut with the learned potentials PET-MAD-XS and PET-MAD, 2 runs (80 atoms): 141 to 147 s each on 16 vCPUs (AMD EPYC).", "r²SCAN relaxation of one of the parted halves, in our DFT code, 8 runs (40 to 48 atoms): 7 to 12 s each on one H200.", "r²SCAN relaxation of one of the parted halves, in our DFT code, 4 runs (32 to 33 atoms): 37 to 39 s each on 16 vCPUs (AMD EPYC).", "PBEsol relaxation of a bulk crystal, in our DFT code (1 atoms): 4 s on 8 vCPUs (AMD EPYC).", "PBEsol single point, in our DFT code, 2 runs (48 to 80 atoms): 13 to 19 s each on one H200.", "RPBE relaxation of a bulk crystal, in our DFT code (1 atoms): 5 s on 8 vCPUs (AMD EPYC).", "RPBE single point, in our DFT code, 2 runs (48 to 80 atoms): 19 to 23 s each on one H200.", "r²SCAN single point, in our DFT code (32 atoms): 286 s on 16 vCPUs (AMD EPYC).", "PBEsol single point, in our DFT code (32 atoms): 141 s on 16 vCPUs (AMD EPYC).", "RPBE single point, in our DFT code (32 atoms): 193 s on 16 vCPUs (AMD EPYC).", "r²SCAN transmission in our DFT code, 3 runs (160 atoms): 60 s each on one H200.", "PBEsol transmission in our DFT code (160 atoms): 61 s on one H200.", "LAK transmission in our DFT code (160 atoms): 79 s on one H200.", "PBEsol+SOC transmission in our DFT code (160 atoms): 279 s on one H200."]}